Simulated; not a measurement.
{"formula": "Bi2MnBr8", "space_group": "C2/m", "property": "effective masses", "method": {"name": "r²SCAN+U+rVV10 without spin–orbit coupling or phonons, as the bare bands' conductivity masses, averaged over each edge's carriers at 300 K", "program": "The DFT code and BoltzTraP2 26.3.1", "known_error": "We have no test on magnets, whose masses depend strongly on the functional and the U."}, "notes": ["A carrier's mass is the harmonic mean over directions.", "The distance to the next band is the least at one k-point, among the states within 0.1 eV of the edge.", "A density-of-states mass is that of one band with both spins which would hold as many carriers.", "Spin–orbit coupling on its heavy atoms can change the masses markedly.", "The moments are held in their order, which a real crystal may have lost at 300 K. Another order, even of nearly the same energy, can halve or double a heavy mass.", "Values are capped at 50 mₑ. A heavier mass is only rough, and the interpolation's noise can make it far too light.", "These masses can depend strongly on the U, and with the same U two codes differed by a quarter in one of our tests. Real carriers in such a crystal may hop as small polarons, which are left out.", "Coordinates of k are in the reciprocal axes of the conventional cell.", "The remaining notes are on the crystal's structure and ground state.", "In our tests on five chlorides and bromides, the gap in r²SCAN with a U was up to 1.5 eV too narrow.", "With spin–orbit coupling a gap in r²SCAN+U+rVV10 is usually too narrow, so it needn't be nearer the real one than the gap without.", "r²SCAN+U+rVV10 can choose the wrong magnetic order, or give one to a crystal that really has none."], "caution": "The crystal's structure or ground state is in some doubt; see the notes after the results.", "structure": {"cell": {"a": 18.685, "b": 3.888, "c": 9.104, "beta": 88.29}, "sites": [["Bi", "4i", 0.3422, 0, 0.7234], ["Mn", "2a", 0, 0, 0], ["Br", "4i", 0.0961, 0, 0.4731], ["Br", "4i", 0.1449, 0, 0.0241], ["Br", "4i", 0.2733, 0, 0.309], ["Br", "4i", 0.4939, 0, 0.2028]], "relaxed_in": "r²SCAN+U+rVV10 (U = 1.7 eV on Mn)", "starting_structure": "a calculated one from the Alexandria database"}, "values": {"electron_mass_mₑ": 0.67, "electron_masses_by_direction_mₑ": {"along b": 0.43, "at 8° from a": 0.68, "at 8° from the normal to the ab plane": 1.5}, "electron_density_of_states_mass_mₑ": 0.5, "effective_density_of_conduction_states_at_300_K_per_cm3": 8.8e+18, "conduction_bottom_at": "zone-boundary point k = (1, 0, 0)", "distance_to_the_next_conduction_band_of_its_spin_eV": 0.22, "distance_to_the_conduction_bottom_of_the_other_spin_eV": 0.05, "hole_mass_mₑ": 2.1, "hole_masses_by_direction_mₑ": {"along b": 0.74, "along c": 12, "normal to the bc plane": "over 50"}, "hole_density_of_states_mass_mₑ": 2.6, "effective_density_of_valence_states_at_300_K_per_cm3": 1.1e+20, "valence_top_at": "zone-boundary point k = (1, 0, 0.5)", "distance_to_the_next_valence_band_of_its_spin_eV": 0.17, "distance_to_the_valence_top_of_the_other_spin_eV": 0.49}, "ground_state": {"method": "r²SCAN+U+rVV10", "program": "dft", "energy_above_hull_meV_per_atom": 27, "magnetic_order": "ferromagnetic", "kind_of_order_is_decided_in_this_method": false}, "notes_on_the_results": {"notes": ["Holes, whose edge lies at the zone-boundary point k = (1, 0, 0.5): 0.74 mₑ along b, 11.5 along c and 260 normal to the bc plane, with a harmonic mean of 2.08. Their density-of-states mass, that of one band with both spins which would hold as many carriers as all their valleys do, is 2.63 mₑ. At the edge's own wavevector, the next band of its spin lies 0.26 eV lower. Among the states within 0.1 eV of the edge, that vertical distance falls to about 0.17 eV. The other spin's edge lies about 0.49 eV lower.", "The remaining notes are on the crystal's structure and ground state.", "The magnetic order is undecided, since the lowest states are too close to rank with confidence."]}, "run_times": {"this_property": ["r²SCAN+U+rVV10 single point with band energies, 7 runs (11 atoms, 150 k-points, spin-polarised): from 13 s (bands at 1 k-point) to 81 s (bands at 258 k-points) on 16 vCPUs (Intel Xeon), summing to 4.7 min.", "BoltzTraP2, band interpolation and Boltzmann transport (11 atoms, 8 bands, 703 irreducible k-points): 21 s on 4 vCPUs (Intel Xeon).", "Together these used 77 vCPU-minutes."]}}